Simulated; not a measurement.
{"formula": "PtVS2", "space_group": "R-3m", "property": "plasma frequency and Fermi velocity", "method": {"name": "r²SCAN", "program": "The DFT code and BoltzTraP2 26.3.1", "known_error": "In our tests on 28 metals, its plasma frequencies missed the measured ones by 13% in the median and were mostly too high, most of all in the magnets Fe and FeSn, at 1.7 and 2.6 times the measured."}, "notes": ["BoltzTraP2 interpolated the bands from 3270 irreducible k-points. The sums over the Fermi surface are at 300 K, without spin–orbit coupling, averaged over magnetic domains. The plasma frequency is Drude's, unscreened. All electrons are taken to have one mean free path λ, which isn't calculated. Correlations that make electrons heavier are left out.", "These are the figures of the magnetic order that is given, and can change much with that order.", "The remaining notes are on the crystal's structure and ground state.", "Without a U, r²SCAN can turn an insulating sulfide or selenide with moments into a metal, as r²SCAN did GaV₄S₈ in our tests, though most such metals had no gap in HSE06 either."], "caution": "The crystal's structure or ground state is in some doubt; see the notes after the results.", "values": {"plasma_frequency_eV": 3.82, "rms_fermi_velocity_1e5_m_per_s": 5.23, "resistivity_times_mean_free_path_1e-16_ohm_m2": 19.7, "lowest_plasma_frequency_eV": 2.28, "highest_plasma_frequency_eV": 4.39, "resistivity_times_mean_free_path_along_best_axis_1e-16_ohm_m2": 15.9, "resistivity_times_mean_free_path_along_worst_axis_1e-16_ohm_m2": 37.3}, "structure": {"cell": {"a": 3.112, "c": 22.448}, "sites": [["Pt", "3a", 0, 0, 0], ["V", "3b", 0, 0, 0.5], ["S", "6c", 0, 0, 0.1012]], "relaxed_in": "r²SCAN", "starting_structure": "a calculated one from the Alexandria database"}, "ground_state": {"method": "r²SCAN", "program": "dft", "energy_above_hull_meV_per_atom": 195, "magnetic_order": "antiferromagnetic", "kind_of_order_is_decided_in_this_method": false}, "notes_on_the_results": {"notes": ["The plasma frequency is 4.39 eV in the ab plane and 2.28 along c, with a root mean square of 3.82. On their own k-mesh, these sums have 0.32 states per eV and atom at the Fermi level.", "The resistivity times λ is 15.9 × 10⁻¹⁶ Ω m² in the ab plane and 37.3 along c, with a harmonic mean of 19.7.", "The remaining notes are on the crystal's structure and ground state.", "The magnetic order is undecided, since the lowest states are too close to rank with confidence. DFT often gives a metal weak moments that the real one lacks, so this one's may not be real."]}, "run_times": {"this_property": ["r²SCAN single point with band energies, 11 runs (8 atoms, 2,592 k-points, spin-polarised): from 38 s (bands at 320 k-points) to 64 s (bands at 817 k-points) on 16 vCPUs (Intel Xeon), summing to 9.6 min.", "BoltzTraP2, band interpolation and Boltzmann transport, 3 runs (8 atoms, 14 bands): from 9 s (162 irreducible k-points) to 12 s (1,208 irreducible k-points) on 4 vCPUs (Intel Xeon), summing to 30 s.", "BoltzTraP2, band interpolation and Boltzmann transport (8 atoms, 14 bands, 3,270 irreducible k-points): 35 s on 32 vCPUs (Intel Xeon).", "Together these used 2.9 vCPU-hours."]}}